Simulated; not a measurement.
{"formula": "Al2Si2O5(OH)4", "space_group": "Cc", "property": "one free layer's structure and bands, and the energy to peel it off the crystal", "method": {"name": "r²SCAN+rVV10", "program": "dft", "known_error": "In our tests its exfoliation energies lay within the wide scatter of measurements for three crystals and 35% under the one measurement for a fourth, the gaps of 11 monolayers were on average a fifth narrower than tunnelling spectra give on a substrate (which itself narrows them), and the ionisation energies of three dichalcogenides were within 0.15 eV of the usual values on a substrate, so that with the narrow gaps their affinities came out 0.4 to 0.6 eV too large, while wide-gap BN's ionisation energy was 1.5 eV too small."}, "notes": ["The layers touch through hydrogen atoms and may be held by hydrogen bonds, which hold none of the crystals in our tests.", "A layer's two faces differ, and the crystal's layers all point one way, so the free layer's energy includes that of the field across it, which the crystal lacks.", "The layer is polar, so its ionisation energies and affinities are for its lower face and then its upper one, by the heights in its structure.", "The layer's values leave out spin–orbit coupling.", "The shortest contact between the crystal's layers is H–O.", "The layer was relaxed with about 14 Å of vacuum between its images, keeping its symmetry, and wasn't tested for distortions or unstable vibrations. Its cell is converged to about 0.3% by its stress, with any steps made between relaxations in fixed cells.", "The space group and the ground state are the bulk crystal's, as are the sizes of the errors in the later notes, though their warnings about the method hold for the layer too.", "The remaining notes are on the crystal's structure and ground state.", "The gap in r²SCAN+rVV10 is typically 20 to 30% too narrow, by our tests."], "caution": "Some of these results are doubtful; see the notes after them.", "values": {"exfoliation_energy_meV_per_Å2": 33.3, "exfoliation_energy_meV_per_atom": 45, "exfoliation_energy_without_relaxing_the_layer_meV_per_Å2": 49.6, "layer_band_gap_eV": 5.11, "layer_gap_is_direct": false, "layer_least_direct_gap_eV": 5.21, "layer_valence_top_at": "M", "layer_conduction_bottom_at": "Γ", "layer_ionisation_energy_eV": [8.67, 5.68], "layer_electron_affinity_eV": [3.57, 0.57], "layer_step_in_vacuum_level_eV": 3.0, "layer_magnetic_order": "none", "layer_thickness_between_outermost_nuclei_Å": 5.26, "layer_strain_when_freed_percent": {"least": -0.5, "greatest": -0.1}, "layer_spacing_in_the_crystal_Å": 7.06, "shortest_contact_between_layers_Å": 1.95}, "structure": {"free_layer": {"layer_group_in_its_standard_setting": "cm11", "cell": {"a": 5.113, "b": 5.111, "gamma": 119.99}, "columns": ["element", "x", "y", "height_Å"], "atoms": [["Al", 0.3298, 0.3087, 0.685], ["Al", 0.6702, 0.9789, 0.685], ["H", 0.0, 0.426, -0.771], ["H", 0.0, 0.8184, 1.711], ["H", 0.3723, 0.6411, 2.628], ["H", 0.6277, 0.2688, 2.628], ["Si", 0.3437, 0.0036, -2.006], ["Si", 0.6563, 0.6599, -2.006], ["O", 0.4375, 0.329, -2.628], ["O", 0.5625, 0.8915, -2.628], ["O", 0.0, 0.756, -2.372], ["O", 0.3874, 0.0315, -0.384], ["O", 0.6126, 0.6441, -0.384], ["O", 0.0, 0.2583, -0.338], ["O", 0.3707, 0.6436, 1.672], ["O", 0.6293, 0.2729, 1.672], ["O", 0.0, 0.0076, 1.694]], "relaxed_in": "r²SCAN+rVV10"}, "bulk_crystal": {"cell": {"a": 5.136, "b": 8.862, "c": 14.121, "beta": 89.97}, "sites": [["Al", "4a", 0, -0.013, 0], ["Al", "4a", 0.0061, 0.3492, 0.5008], ["H", "4a", 0.1057, 0.4139, 0.0908], ["H", "4a", 0.1744, 0.1349, 0.1335], ["H", "4a", 0.1709, 0.1802, 0.632], ["H", "4a", 0.4066, 0.2756, 0.4193], ["Si", "4a", 0.345, 0.0011, 0.8073], ["Si", "4a", 0.3574, 0.3299, 0.8071], ["O", "4a", 0.073, 0.3872, 0.7756], ["O", "4a", 0.0798, 0.0646, 0.2597], ["O", "4a", 0.1267, 0.1803, 0.5658], ["O", "4a", 0.1893, 0.4958, 0.5683], ["O", "4a", 0.1901, 0.1328, 0.0655], ["O", "4a", 0.3139, 0.3699, 0.4247], ["O", "4a", 0.3145, 0.0133, 0.9203], ["O", "4a", 0.3918, 0.1645, 0.7582], ["O", "4a", 0.3899, 0.321, 0.9203]], "relaxed_in": "r²SCAN+rVV10", "starting_structure": "a calculated one from the Materials Project"}}, "ground_state": {"method": "r²SCAN+rVV10", "program": "dft", "energy_above_hull_meV_per_atom": 9, "magnetic_order": "none"}, "notes_on_the_results": {"notes": ["Where the edges lie is less sure than the gap, since other valleys may come close.", "The layer's gap in HSE06 isn't given, since that is set up only for a layer with a gap of its own whose two faces' vacuum levels differ by under 0.5 eV.", "The free layer's field may be why its gap is narrower than the crystal's. Its two edges would then lie towards opposite faces, and light might be only weakly absorbed between them. Neither was calculated."]}, "run_times": {"this_property": ["r²SCAN+rVV10 single point, 12 runs (34 atoms, 50 k-points): 8 to 15 s each on 16 vCPUs (AMD EPYC), summing to 2.2 min.", "r²SCAN+rVV10 single point, 2 runs (17 atoms, 25 k-points, cell with vacuum): 9 to 15 s each on 4 vCPUs (AMD EPYC).", "r²SCAN+rVV10 relaxation in a fixed cell, 9 runs: from 10 s (17 atoms, 25 k-points, cell with vacuum, 7 steps) to 35 s (34 atoms, 50 k-points, 10 steps) on 16 vCPUs (AMD EPYC), summing to 2.6 min.", "r²SCAN+rVV10 single point with band energies, 2 runs (17 atoms, 25 k-points, cell with vacuum): 8 s (bands at 13 k-points) and 11 s (bands at 43 k-points) on 16 vCPUs (AMD EPYC).", "Together these used 85 vCPU-minutes."]}}